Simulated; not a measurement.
{"series": "Gases splitting across Si–Si in amorphous SiOₓ with x = 1.5", "what_changes": "the gas", "about": "These values are gathered from the members' own records, and the series may have further members that aren't given here. A pair of members is compared in the methods that have both. The methods disagree on it if two put it in opposite orders, each by more than any stated margin, and it's otherwise too close to tell if one is within that margin. Signs are counted likewise. A percentage is null where the mean size is within the margin. Agreement between methods doesn't show that they're right.", "quantities": [{"quantity": "the lowest top over the free gas, in eV", "methods_and_checks": ["Plane-wave PAW DFT in VASP 6.6.1, at Γ, in periodic amorphous cells with no surface, which a learned potential quenched or annealed and DFT relaxed. The learned potential PET-MAD searched the bonds, and r²SCAN+rVV10 repeated a few. The other methods are single points at its structures. A molecule H–Y splits across a bond M–X, to give M–Y and X–H. It reacts, with no second one to help it, and energies have no zero-point term. A top is a path's highest saddle, and its barrier counts from the lowest minimum found before it, inside the film. A lowest value is among the few bonds that DFT repeated, and a typical one is a mean over about three near the potential's median. Energies over the free gas include the strain of making room in a cell of fixed volume, which a surface would spare, and which can outweigh the bonds' own energies in a dense film or for a large molecule. At a metal, Y usually ends among several cations, of which M is only one and needn't be the nearest, so a film's different bonds can give much the same products. In a silicate X may have no second Si, so that the reaction there cuts no bridge between two Si. These reactions missed our thin check against measurements: the lowest energies of reaction were about 1.1 eV (530%) too low, the measured ones lay between our lowest and typical ones, and one of three orders was wrong. In small molecules all four functionals put such tops about 0.2 eV (15%) under CCSD(T)'s, so their agreement doesn't bound the error. A typical value is also unsure by about 0.2 eV (11 to 27%), from the choice of bonds. In films with a metal, a harder search moved values by up to 0.4 eV (about half their size), and a large molecule's typical ones by far more."], "members": [{"member": "H₂", "r²SCAN+rVV10": 1.76, "r²SCAN": 1.85, "rev-vdW-DF2": 1.8, "PBE0-D3(BJ)": 1.76}, {"member": "NH₃", "r²SCAN+rVV10": 0.92, "r²SCAN": 1.19, "rev-vdW-DF2": 0.92, "PBE0-D3(BJ)": 1.05}, {"member": "H₂O", "r²SCAN+rVV10": 0.97, "r²SCAN": 1.18, "rev-vdW-DF2": 1.02, "PBE0-D3(BJ)": 1.21}, {"member": "HF", "r²SCAN+rVV10": 0.54, "r²SCAN": 0.68, "rev-vdW-DF2": 0.55, "PBE0-D3(BJ)": 0.84}, {"member": "HCl", "r²SCAN+rVV10": 0.7, "r²SCAN": 0.98, "rev-vdW-DF2": 0.76, "PBE0-D3(BJ)": 0.86}], "agreement": {"margin": 0.1, "all methods": {"on_each_member's_sign": {"agree": 5, "disagree": 0}, "on_each_pair's_order": {"agree": 8, "disagree": 0, "too_close_to_tell": 2}}, "r²SCAN against r²SCAN+rVV10": {"on_each_member's_sign": {"agree": 5, "disagree": 0}, "on_each_pair's_order": {"agree": 9, "disagree": 0, "too_close_to_tell": 1}, "mean_difference": 0.198, "mean_absolute_difference_as_percent_of_the_mean_size": 20.2, "mean_absolute_difference_in_changes_between_members_as_percent_of_their_mean_size": 18.8}, "rev-vdW-DF2 against r²SCAN+rVV10": {"on_each_member's_sign": {"agree": 5, "disagree": 0}, "on_each_pair's_order": {"agree": 9, "disagree": 0, "too_close_to_tell": 1}, "mean_difference": 0.032, "mean_absolute_difference_as_percent_of_the_mean_size": 3.3, "mean_absolute_difference_in_changes_between_members_as_percent_of_their_mean_size": 5.9}, "PBE0-D3(BJ) against r²SCAN+rVV10": {"on_each_member's_sign": {"agree": 5, "disagree": 0}, "on_each_pair's_order": {"agree": 8, "disagree": 0, "too_close_to_tell": 2}, "mean_difference": 0.166, "mean_absolute_difference_as_percent_of_the_mean_size": 17.0, "mean_absolute_difference_in_changes_between_members_as_percent_of_their_mean_size": 26.2}}}, {"quantity": "the barrier at the bond with the lowest top, in eV", "methods_and_checks": ["Plane-wave PAW DFT in VASP 6.6.1, at Γ, in periodic amorphous cells with no surface, which a learned potential quenched or annealed and DFT relaxed. The learned potential PET-MAD searched the bonds, and r²SCAN+rVV10 repeated a few. The other methods are single points at its structures. A molecule H–Y splits across a bond M–X, to give M–Y and X–H. It reacts, with no second one to help it, and energies have no zero-point term. A top is a path's highest saddle, and its barrier counts from the lowest minimum found before it, inside the film. A lowest value is among the few bonds that DFT repeated, and a typical one is a mean over about three near the potential's median. Energies over the free gas include the strain of making room in a cell of fixed volume, which a surface would spare, and which can outweigh the bonds' own energies in a dense film or for a large molecule. At a metal, Y usually ends among several cations, of which M is only one and needn't be the nearest, so a film's different bonds can give much the same products. In a silicate X may have no second Si, so that the reaction there cuts no bridge between two Si. These reactions missed our thin check against measurements: the lowest energies of reaction were about 1.1 eV (530%) too low, the measured ones lay between our lowest and typical ones, and one of three orders was wrong. In small molecules all four functionals put such tops about 0.2 eV (15%) under CCSD(T)'s, so their agreement doesn't bound the error. A typical value is also unsure by about 0.2 eV (11 to 27%), from the choice of bonds. In films with a metal, a harder search moved values by up to 0.4 eV (about half their size), and a large molecule's typical ones by far more."], "members": [{"member": "H₂", "r²SCAN+rVV10": 1.43, "r²SCAN": 1.43, "rev-vdW-DF2": 1.41, "PBE0-D3(BJ)": 1.49}, {"member": "NH₃", "r²SCAN+rVV10": 1.19, "r²SCAN": 1.21, "rev-vdW-DF2": 1.12, "PBE0-D3(BJ)": 1.28}, {"member": "H₂O", "r²SCAN+rVV10": 1.35, "r²SCAN": 1.35, "rev-vdW-DF2": 1.26, "PBE0-D3(BJ)": 1.46}, {"member": "HF", "r²SCAN+rVV10": 1.11, "r²SCAN": 1.11, "rev-vdW-DF2": 1.03, "PBE0-D3(BJ)": 1.3}, {"member": "HCl", "r²SCAN+rVV10": 1.13, "r²SCAN": 1.13, "rev-vdW-DF2": 1.12, "PBE0-D3(BJ)": 1.25}], "agreement": {"margin": 0.1, "all methods": {"on_each_member's_sign": {"agree": 5, "disagree": 0}, "on_each_pair's_order": {"agree": 6, "disagree": 0, "too_close_to_tell": 4}}, "r²SCAN against r²SCAN+rVV10": {"on_each_member's_sign": {"agree": 5, "disagree": 0}, "on_each_pair's_order": {"agree": 6, "disagree": 0, "too_close_to_tell": 4}, "mean_difference": 0.004, "mean_absolute_difference_as_percent_of_the_mean_size": 0.3, "mean_absolute_difference_in_changes_between_members_as_percent_of_their_mean_size": 4.7}, "rev-vdW-DF2 against r²SCAN+rVV10": {"on_each_member's_sign": {"agree": 5, "disagree": 0}, "on_each_pair's_order": {"agree": 6, "disagree": 0, "too_close_to_tell": 4}, "mean_difference": -0.054, "mean_absolute_difference_as_percent_of_the_mean_size": 4.3, "mean_absolute_difference_in_changes_between_members_as_percent_of_their_mean_size": 25.6}, "PBE0-D3(BJ) against r²SCAN+rVV10": {"on_each_member's_sign": {"agree": 5, "disagree": 0}, "on_each_pair's_order": {"agree": 6, "disagree": 0, "too_close_to_tell": 4}, "mean_difference": 0.114, "mean_absolute_difference_as_percent_of_the_mean_size": 9.2, "mean_absolute_difference_in_changes_between_members_as_percent_of_their_mean_size": 33.7}}}, {"quantity": "the lowest energy of reaction, in eV", "methods_and_checks": ["Plane-wave PAW DFT in VASP 6.6.1, at Γ, in periodic amorphous cells with no surface, which a learned potential quenched or annealed and DFT relaxed. The learned potential PET-MAD searched the bonds, and r²SCAN+rVV10 repeated a few. The other methods are single points at its structures. A molecule H–Y splits across a bond M–X, to give M–Y and X–H. It reacts, with no second one to help it, and energies have no zero-point term. A top is a path's highest saddle, and its barrier counts from the lowest minimum found before it, inside the film. A lowest value is among the few bonds that DFT repeated, and a typical one is a mean over about three near the potential's median. Energies over the free gas include the strain of making room in a cell of fixed volume, which a surface would spare, and which can outweigh the bonds' own energies in a dense film or for a large molecule. At a metal, Y usually ends among several cations, of which M is only one and needn't be the nearest, so a film's different bonds can give much the same products. In a silicate X may have no second Si, so that the reaction there cuts no bridge between two Si. These reactions missed our thin check against measurements: the lowest energies of reaction were about 1.1 eV (530%) too low, the measured ones lay between our lowest and typical ones, and one of three orders was wrong. In small molecules all four functionals put such tops about 0.2 eV (15%) under CCSD(T)'s, so their agreement doesn't bound the error. A typical value is also unsure by about 0.2 eV (11 to 27%), from the choice of bonds. In films with a metal, a harder search moved values by up to 0.4 eV (about half their size), and a large molecule's typical ones by far more."], "members": [{"member": "H₂", "r²SCAN+rVV10": -0.79, "r²SCAN": -0.71, "rev-vdW-DF2": -0.68, "PBE0-D3(BJ)": -0.81}, {"member": "NH₃", "r²SCAN+rVV10": -1.65, "r²SCAN": -1.42, "rev-vdW-DF2": -1.47, "PBE0-D3(BJ)": -1.57}, {"member": "H₂O", "r²SCAN+rVV10": -1.5, "r²SCAN": -1.3, "rev-vdW-DF2": -1.26, "PBE0-D3(BJ)": -1.29}, {"member": "HF", "r²SCAN+rVV10": -1.96, "r²SCAN": -1.81, "rev-vdW-DF2": -1.65, "PBE0-D3(BJ)": -1.7}, {"member": "HCl", "r²SCAN+rVV10": -1.16, "r²SCAN": -0.88, "rev-vdW-DF2": -0.95, "PBE0-D3(BJ)": -1.06}], "agreement": {"margin": 0.1, "all methods": {"on_each_member's_sign": {"agree": 5, "disagree": 0}, "on_each_pair's_order": {"agree": 10, "disagree": 0}}, "r²SCAN against r²SCAN+rVV10": {"on_each_member's_sign": {"agree": 5, "disagree": 0}, "on_each_pair's_order": {"agree": 10, "disagree": 0}, "mean_difference": 0.188, "mean_absolute_difference_as_percent_of_the_mean_size": 13.3, "mean_absolute_difference_in_changes_between_members_as_percent_of_their_mean_size": 17.0}, "rev-vdW-DF2 against r²SCAN+rVV10": {"on_each_member's_sign": {"agree": 5, "disagree": 0}, "on_each_pair's_order": {"agree": 10, "disagree": 0}, "mean_difference": 0.21, "mean_absolute_difference_as_percent_of_the_mean_size": 14.9, "mean_absolute_difference_in_changes_between_members_as_percent_of_their_mean_size": 16.3}, "PBE0-D3(BJ) against r²SCAN+rVV10": {"on_each_member's_sign": {"agree": 5, "disagree": 0}, "on_each_pair's_order": {"agree": 10, "disagree": 0}, "mean_difference": 0.126, "mean_absolute_difference_as_percent_of_the_mean_size": 9.5, "mean_absolute_difference_in_changes_between_members_as_percent_of_their_mean_size": 24.4}}}, {"quantity": "a typical top over the free gas, in eV", "methods_and_checks": ["Plane-wave PAW DFT in VASP 6.6.1, at Γ, in periodic amorphous cells with no surface, which a learned potential quenched or annealed and DFT relaxed. The learned potential PET-MAD searched the bonds, and r²SCAN+rVV10 repeated a few. The other methods are single points at its structures. A molecule H–Y splits across a bond M–X, to give M–Y and X–H. It reacts, with no second one to help it, and energies have no zero-point term. A top is a path's highest saddle, and its barrier counts from the lowest minimum found before it, inside the film. A lowest value is among the few bonds that DFT repeated, and a typical one is a mean over about three near the potential's median. Energies over the free gas include the strain of making room in a cell of fixed volume, which a surface would spare, and which can outweigh the bonds' own energies in a dense film or for a large molecule. At a metal, Y usually ends among several cations, of which M is only one and needn't be the nearest, so a film's different bonds can give much the same products. In a silicate X may have no second Si, so that the reaction there cuts no bridge between two Si. These reactions missed our thin check against measurements: the lowest energies of reaction were about 1.1 eV (530%) too low, the measured ones lay between our lowest and typical ones, and one of three orders was wrong. In small molecules all four functionals put such tops about 0.2 eV (15%) under CCSD(T)'s, so their agreement doesn't bound the error. A typical value is also unsure by about 0.2 eV (11 to 27%), from the choice of bonds. In films with a metal, a harder search moved values by up to 0.4 eV (about half their size), and a large molecule's typical ones by far more."], "members": [{"member": "H₂", "note": "It's over 2 bonds.", "r²SCAN+rVV10": 2.23, "r²SCAN": 2.32, "rev-vdW-DF2": 2.26, "PBE0-D3(BJ)": 2.26}, {"member": "NH₃", "note": "It's over 3 bonds. The potential found a path of this reaction's own at only 14 of 24 random bonds.", "r²SCAN+rVV10": 2.53, "r²SCAN": 2.8, "rev-vdW-DF2": 2.52, "PBE0-D3(BJ)": 2.63}, {"member": "H₂O", "note": "It's over 2 bonds. The potential found a path of this reaction's own at only 15 of 24 random bonds.", "r²SCAN+rVV10": 1.88, "r²SCAN": 2.1, "rev-vdW-DF2": 1.89, "PBE0-D3(BJ)": 2.13}, {"member": "HF", "note": "It's over 3 bonds. A doubt at one of them: The path's own end is only 0.17 eV under its top, so the way on to the products' lowest form may pass higher.", "r²SCAN+rVV10": 1.18, "r²SCAN": 1.35, "rev-vdW-DF2": 1.21, "PBE0-D3(BJ)": 1.47}, {"member": "HCl", "note": "It's over 3 bonds. The potential found a path of this reaction's own at only 15 of 24 random bonds.", "r²SCAN+rVV10": 1.62, "r²SCAN": 1.92, "rev-vdW-DF2": 1.69, "PBE0-D3(BJ)": 1.81}], "agreement": {"margin": 0.1, "all methods": {"on_each_member's_sign": {"agree": 5, "disagree": 0}, "on_each_pair's_order": {"agree": 10, "disagree": 0}}, "r²SCAN against r²SCAN+rVV10": {"on_each_member's_sign": {"agree": 5, "disagree": 0}, "on_each_pair's_order": {"agree": 10, "disagree": 0}, "mean_difference": 0.21, "mean_absolute_difference_as_percent_of_the_mean_size": 11.1, "mean_absolute_difference_in_changes_between_members_as_percent_of_their_mean_size": 15.7}, "rev-vdW-DF2 against r²SCAN+rVV10": {"on_each_member's_sign": {"agree": 5, "disagree": 0}, "on_each_pair's_order": {"agree": 10, "disagree": 0}, "mean_difference": 0.026, "mean_absolute_difference_as_percent_of_the_mean_size": 1.6, "mean_absolute_difference_in_changes_between_members_as_percent_of_their_mean_size": 5.4}, "PBE0-D3(BJ) against r²SCAN+rVV10": {"on_each_member's_sign": {"agree": 5, "disagree": 0}, "on_each_pair's_order": {"agree": 10, "disagree": 0}, "mean_difference": 0.172, "mean_absolute_difference_as_percent_of_the_mean_size": 9.1, "mean_absolute_difference_in_changes_between_members_as_percent_of_their_mean_size": 20.2}}}, {"quantity": "a typical barrier, in eV", "methods_and_checks": ["Plane-wave PAW DFT in VASP 6.6.1, at Γ, in periodic amorphous cells with no surface, which a learned potential quenched or annealed and DFT relaxed. The learned potential PET-MAD searched the bonds, and r²SCAN+rVV10 repeated a few. The other methods are single points at its structures. A molecule H–Y splits across a bond M–X, to give M–Y and X–H. It reacts, with no second one to help it, and energies have no zero-point term. A top is a path's highest saddle, and its barrier counts from the lowest minimum found before it, inside the film. A lowest value is among the few bonds that DFT repeated, and a typical one is a mean over about three near the potential's median. Energies over the free gas include the strain of making room in a cell of fixed volume, which a surface would spare, and which can outweigh the bonds' own energies in a dense film or for a large molecule. At a metal, Y usually ends among several cations, of which M is only one and needn't be the nearest, so a film's different bonds can give much the same products. In a silicate X may have no second Si, so that the reaction there cuts no bridge between two Si. These reactions missed our thin check against measurements: the lowest energies of reaction were about 1.1 eV (530%) too low, the measured ones lay between our lowest and typical ones, and one of three orders was wrong. In small molecules all four functionals put such tops about 0.2 eV (15%) under CCSD(T)'s, so their agreement doesn't bound the error. A typical value is also unsure by about 0.2 eV (11 to 27%), from the choice of bonds. In films with a metal, a harder search moved values by up to 0.4 eV (about half their size), and a large molecule's typical ones by far more."], "members": [{"member": "H₂", "note": "It's over 2 bonds.", "r²SCAN+rVV10": 2.13, "r²SCAN": 2.13, "rev-vdW-DF2": 2.14, "PBE0-D3(BJ)": 2.21}, {"member": "NH₃", "note": "It's over 3 bonds. The potential found a path of this reaction's own at only 14 of 24 random bonds.", "r²SCAN+rVV10": 3.06, "r²SCAN": 3.08, "rev-vdW-DF2": 2.98, "PBE0-D3(BJ)": 3.14}, {"member": "H₂O", "note": "It's over 2 bonds. The potential found a path of this reaction's own at only 15 of 24 random bonds.", "r²SCAN+rVV10": 2.44, "r²SCAN": 2.45, "rev-vdW-DF2": 2.32, "PBE0-D3(BJ)": 2.58}, {"member": "HF", "note": "It's over 3 bonds. A doubt at one of them: The path's own end is only 0.17 eV under its top, so the way on to the products' lowest form may pass higher.", "r²SCAN+rVV10": 1.4, "r²SCAN": 1.41, "rev-vdW-DF2": 1.31, "PBE0-D3(BJ)": 1.55}, {"member": "HCl", "note": "It's over 3 bonds. The potential found a path of this reaction's own at only 15 of 24 random bonds.", "r²SCAN+rVV10": 1.55, "r²SCAN": 1.55, "rev-vdW-DF2": 1.54, "PBE0-D3(BJ)": 1.67}], "agreement": {"margin": 0.1, "all methods": {"on_each_member's_sign": {"agree": 5, "disagree": 0}, "on_each_pair's_order": {"agree": 10, "disagree": 0}}, "r²SCAN against r²SCAN+rVV10": {"on_each_member's_sign": {"agree": 5, "disagree": 0}, "on_each_pair's_order": {"agree": 10, "disagree": 0}, "mean_difference": 0.008, "mean_absolute_difference_as_percent_of_the_mean_size": 0.4, "mean_absolute_difference_in_changes_between_members_as_percent_of_their_mean_size": 1.2}, "rev-vdW-DF2 against r²SCAN+rVV10": {"on_each_member's_sign": {"agree": 5, "disagree": 0}, "on_each_pair's_order": {"agree": 10, "disagree": 0}, "mean_difference": -0.058, "mean_absolute_difference_as_percent_of_the_mean_size": 2.9, "mean_absolute_difference_in_changes_between_members_as_percent_of_their_mean_size": 8.1}, "PBE0-D3(BJ) against r²SCAN+rVV10": {"on_each_member's_sign": {"agree": 5, "disagree": 0}, "on_each_pair's_order": {"agree": 10, "disagree": 0}, "mean_difference": 0.114, "mean_absolute_difference_as_percent_of_the_mean_size": 5.4, "mean_absolute_difference_in_changes_between_members_as_percent_of_their_mean_size": 4.8}}}, {"quantity": "a typical energy of reaction, in eV", "methods_and_checks": ["Plane-wave PAW DFT in VASP 6.6.1, at Γ, in periodic amorphous cells with no surface, which a learned potential quenched or annealed and DFT relaxed. The learned potential PET-MAD searched the bonds, and r²SCAN+rVV10 repeated a few. The other methods are single points at its structures. A molecule H–Y splits across a bond M–X, to give M–Y and X–H. It reacts, with no second one to help it, and energies have no zero-point term. A top is a path's highest saddle, and its barrier counts from the lowest minimum found before it, inside the film. A lowest value is among the few bonds that DFT repeated, and a typical one is a mean over about three near the potential's median. Energies over the free gas include the strain of making room in a cell of fixed volume, which a surface would spare, and which can outweigh the bonds' own energies in a dense film or for a large molecule. At a metal, Y usually ends among several cations, of which M is only one and needn't be the nearest, so a film's different bonds can give much the same products. In a silicate X may have no second Si, so that the reaction there cuts no bridge between two Si. These reactions missed our thin check against measurements: the lowest energies of reaction were about 1.1 eV (530%) too low, the measured ones lay between our lowest and typical ones, and one of three orders was wrong. In small molecules all four functionals put such tops about 0.2 eV (15%) under CCSD(T)'s, so their agreement doesn't bound the error. A typical value is also unsure by about 0.2 eV (11 to 27%), from the choice of bonds. In films with a metal, a harder search moved values by up to 0.4 eV (about half their size), and a large molecule's typical ones by far more."], "members": [{"member": "H₂", "note": "It's over 2 bonds.", "r²SCAN+rVV10": 0.55, "r²SCAN": 0.63, "rev-vdW-DF2": 0.64, "PBE0-D3(BJ)": 0.49}, {"member": "NH₃", "note": "It's over 3 bonds. The potential found a path of this reaction's own at only 14 of 24 random bonds.", "r²SCAN+rVV10": 0.42, "r²SCAN": 0.68, "rev-vdW-DF2": 0.52, "PBE0-D3(BJ)": 0.52}, {"member": "H₂O", "note": "It's over 2 bonds. The potential found a path of this reaction's own at only 15 of 24 random bonds.", "r²SCAN+rVV10": -0.49, "r²SCAN": -0.28, "rev-vdW-DF2": -0.3, "PBE0-D3(BJ)": -0.32}, {"member": "HF", "note": "It's over 3 bonds.", "r²SCAN+rVV10": -0.77, "r²SCAN": -0.62, "rev-vdW-DF2": -0.56, "PBE0-D3(BJ)": -0.5}, {"member": "HCl", "note": "It's over 3 bonds. The potential found a path of this reaction's own at only 15 of 24 random bonds.", "r²SCAN+rVV10": -0.14, "r²SCAN": 0.16, "rev-vdW-DF2": -0.06, "PBE0-D3(BJ)": 0.02}], "agreement": {"margin": 0.1, "all methods": {"on_each_member's_sign": {"agree": 4, "disagree": 1}, "on_each_pair's_order": {"agree": 9, "disagree": 0, "too_close_to_tell": 1}}, "r²SCAN against r²SCAN+rVV10": {"on_each_member's_sign": {"agree": 4, "disagree": 1}, "on_each_pair's_order": {"agree": 9, "disagree": 0, "too_close_to_tell": 1}, "mean_difference": 0.2, "mean_absolute_difference_as_percent_of_the_mean_size": 42.2, "mean_absolute_difference_in_changes_between_members_as_percent_of_their_mean_size": 15.5}, "rev-vdW-DF2 against r²SCAN+rVV10": {"on_each_member's_sign": {"agree": 4, "disagree": 0, "too_close_to_tell": 1}, "on_each_pair's_order": {"agree": 10, "disagree": 0}, "mean_difference": 0.134, "mean_absolute_difference_as_percent_of_the_mean_size": 28.3, "mean_absolute_difference_in_changes_between_members_as_percent_of_their_mean_size": 10.1}, "PBE0-D3(BJ) against r²SCAN+rVV10": {"on_each_member's_sign": {"agree": 4, "disagree": 0, "too_close_to_tell": 1}, "on_each_pair's_order": {"agree": 9, "disagree": 0, "too_close_to_tell": 1}, "mean_difference": 0.128, "mean_absolute_difference_as_percent_of_the_mean_size": 32.1, "mean_absolute_difference_in_changes_between_members_as_percent_of_their_mean_size": 20.6}}}]}